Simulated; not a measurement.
{"material": "amorphous Ta₅₀Ti₃₀La₂₀ oxide", "nominal_atomic_percent": {"La": 6.35, "O": 68.25, "Ta": 15.87, "Ti": 9.52}, "how_its_cells_were_made": "The learned potential PET-MAD-S 1.6 cooled 6 melts of about 99 atoms (starting temperature 3900 to 4300 K) at 86 to 95 K/ps, with its pressure corrected to DFT's, to 45% of their starting temperature, and then to 300 K in a few ps. VASP, in r²SCAN+rVV10 without spin, then relaxed each glass's atoms and volume at 0 K. Springs kept the hot anions from pairing. So fast a quench leaves more disorder than a real glass has, and the composition may really crystallise or unmix.", "cell": "Number 5 of 6. One cell's values scatter about the glass's.", "atoms_in_the_cell": {"La": 6, "O": 67, "Ta": 16, "Ti": 9}, "structure": {"method": "A learned potential's quench, last relaxed in r²SCAN+rVV10 by our DFT code.", "cubic_cell_side_angstrom": 11.012, "positions_angstrom": {"La": [[8.21, 3.69, 9.62], [10.39, 8.66, 4.13], [2.81, 9.89, 2.49], [9.23, 8.78, 8.07], [4.13, 4.48, 10.67], [3.31, 2.99, 4.01]], "O": [[4.76, 6.48, 7.01], [0.57, 8.03, 8.99], [5.41, 0.1, 10.32], [3.53, 7.48, 1.92], [2.21, 1.35, 2.68], [10.02, 0.98, 1.81], [9.49, 6.53, 3.53], [2.04, 7.08, 6.76], [9.17, 3.97, 4.91], [1.1, 2.28, 10.93], [8.92, 8.71, 10.61], [0.53, 4.95, 10.01], [9.12, 1.23, 7.19], [3.63, 7.29, 4.8], [8.27, 4.78, 2.42], [0.8, 10.42, 3.48], [3.11, 5.55, 8.76], [6.83, 2.95, 0.55], [2.57, 9.69, 6.45], [4.41, 2.21, 10.78], [6.24, 5.52, 10.48], [1.31, 7.27, 3.66], [0.88, 0.96, 7.38], [6.37, 4.51, 7.55], [5.88, 7.83, 3.49], [10.5, 9.84, 6.29], [7.6, 10.09, 6.32], [9.66, 6.97, 6.49], [0.05, 5.57, 1.77], [7.66, 7.32, 1.4], [8.02, 8.12, 4.52], [3.21, 0.7, 8.76], [0.01, 10.49, 10.54], [5.1, 9.13, 5.77], [2.6, 9.73, 0.11], [0.75, 8.34, 1.53], [5.23, 3.9, 5.44], [7.35, 0.22, 1.11], [2.85, 4.62, 5.9], [1.9, 6.96, 10.82], [9.52, 0.53, 4.36], [7.63, 2.3, 3.05], [8.76, 4.22, 7.28], [0.33, 5.17, 4.8], [0.63, 1.82, 4.95], [4.34, 8.73, 8.46], [5.45, 0.08, 7.75], [4.22, 3.27, 8.42], [2.89, 5.4, 3.35], [6.82, 10.74, 3.78], [9.83, 3.34, 0.41], [7.15, 5.5, 4.81], [5.06, 2.73, 2.32], [8.92, 9.65, 2.41], [6.67, 2.02, 8.69], [7.04, 2.04, 5.95], [6.97, 7.91, 8.72], [2.32, 4.72, 1.05], [4.69, 0.09, 2.06], [0.17, 3.24, 2.68], [9.28, 1.57, 9.69], [6.28, 8.81, 10.94], [5.78, 5.42, 2.54], [3.47, 1.52, 5.82], [8.81, 6.1, 9.74], [7.63, 10.42, 8.81], [0.47, 5.09, 7.57]], "Ta": [[7.52, 6.62, 3.31], [1.76, 6.48, 1.84], [10.47, 0.68, 6.11], [10.11, 5.21, 6.35], [1.06, 8.89, 10.77], [3.81, 8.15, 6.71], [5.58, 1.2, 0.96], [7.21, 3.91, 5.96], [8.29, 0.53, 2.93], [4.42, 4.64, 7.07], [2.64, 0.45, 7.04], [10.03, 4.63, 3.27], [10.5, 1.31, 10.97], [1.37, 6.21, 8.9], [7.37, 6.98, 10.4], [5.94, 9.61, 9.16]], "Ti": [[6.69, 3.66, 2.18], [2.08, 6.17, 5.07], [4.86, 1.56, 9.01], [0.51, 1.23, 3.23], [7.92, 9.27, 0.92], [7.22, 0.76, 7.35], [6.71, 9.35, 4.95], [0.51, 3.95, 0.54], [4.49, 6.65, 3.22]]}}, "density": {"method": "The volume that VASP's r²SCAN+rVV10 gave after the learned potential's quench.", "known_error": "It was 4% from the measured density (root mean square) in 45 oxide glasses and dense films.", "g_per_cm3": 6.51}, "thermal_conductivity": {"method": "Calculated by the harmonic theory of Allen and Feldman, in r²SCAN+rVV10 without spin, by our plane-wave PAW DFT code. That relaxed the cell's atoms again at its volume, to 0.003 eV/Å, and found its force constants by perturbation theory, at 500 eV and Γ. They were interpolated to 4×4×4 wavevectors, with the long-ranged forces of the Born charges. A mode's diffusivity sums its couplings to the others by the heat flux, and we gave that sum's delta function a Gaussian's standard deviation of 1.1 meV, which is four spacings of the lower half of the modes. The modes have Bose–Einstein statistics, and the structure is frozen at every temperature. Anharmonicity, the long free paths of sound waves, any electrons' heat and a film's interfaces are left out.", "known_error": "It usually reads low, and it failed its check on films. For about 55 bulk oxide glasses at room temperature, it gave a median 0.8 of the measured value, and 0.65 to 1.1 for eight in ten. About a quarter of those were measured as diffusivities, which we multiplied by our own heat capacities. For 19 oxide and nitride films the median was 0.8 too, but that range was 0.5 to 1.6, and it predicted the changes between one laboratory's films no better than assuming none. In–Zn and In–Ga–Zn oxides read 0.45 to 0.75, and no oxide of Hf or Zr could be checked. Other temperatures are nearly unchecked, and the cold values can be much lower still, as Si₃N₄'s was at 100 K.", "at_300_k_w_per_m_k": 0.688, "along_x_y_and_z_at_300_k_w_per_m_k": [0.652, 0.763, 0.651], "by_temperature_w_per_m_k": {"100 K": 0.344, "150 K": 0.47, "200 K": 0.565, "250 K": 0.636, "300 K": 0.688, "400 K": 0.756, "500 K": 0.794, "600 K": 0.818}}, "dielectric_response": {"method": "Perturbation theory in r²SCAN+rVV10 by our DFT code, on a shifted 2×2×2 mesh, with the ions' part from the harmonic modes at Γ. One soft mode can dominate that part in a cell.", "known_error": "These weren't themselves checked against measurements. In 356 oxide cells both constants were a median 2% above those of a method in VASP, whose static constant erred by about 25% against measured oxides. That one was 1.6 to 1.8 times too high for five of nine films with much La or Zr, and only 0.4 to 0.6 of the four highest measured constants, those of Nb₂O₅, SrTa₂O₆, LaLuO₃ and a bismuth borate.", "electronic_dielectric_constant": 4.42, "static_dielectric_constant": 22.3, "mean_born_charges_e": {"La": 4.53, "O": -2.45, "Ta": 5.81, "Ti": 4.86}}, "run_times": ["r²SCAN+rVV10 relaxation, perturbation theory with a field and Allen–Feldman sums in our DFT code (98 atoms): 601 s on 16 vCPUs (AMD EPYC)."]}